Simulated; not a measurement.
{"formula": "K2CoBr6", "space_group": "R-3m", "property": "electric field gradients and quadrupole couplings", "method": {"name": "r²SCAN+U+rVV10 (U = 2.3 eV on Co)", "program": "dft", "known_error": "In our tests on 74 crystals, none a known magnet or with a U, 83 quadrupole couplings lay typically 10% from the measured ones, but small ones can be far off, and in four salts with nearly degenerate d orbitals Fe's Mössbauer splittings were mostly 1.6 to 3 times too large."}, "notes": ["The gradients are for atoms at rest. Vzz is the tensor's principal value of largest size. A coupling is the size of eQVzz/h, for the isotope's tabulated quadrupole moment Q (Stone, IAEA, INDC(NDS)-0833, 2021).", "The gradients are those of the magnetic state, whose order, uneven filling of the orbitals or slight distortion can give a site a gradient or an asymmetry that the structure's symmetry forbids. Where it makes a site's atoms differ, the largest is given. An NQR line leaves out the hyperfine field of that order, which would split it.", "The remaining notes are on the crystal's structure and ground state.", "r²SCAN+U+rVV10 can choose the wrong magnetic order, or give one to a crystal that really has none.", "With a U, an order of the d orbitals can distort a crystal far more than it really does."], "caution": "Some of these results are doubtful; see the notes after them.", "values": {"sites": {"K": {"Vzz_1e21_V_per_m2": 0.01}, "Co": {"Vzz_1e21_V_per_m2": 10.6, "asymmetry": 0.0, "isotope": "59Co", "quadrupole_coupling_size_MHz": 107, "highest_NQR_line_MHz": 23.0}, "Br": {"Vzz_1e21_V_per_m2": 38.3, "asymmetry": 0.04, "Vzz_axis": "towards a neighbouring Co", "isotope": "79Br", "quadrupole_coupling_size_MHz": 286, "highest_NQR_line_MHz": 143}}}, "structure": {"cell": {"a": 7.132, "c": 17.355}, "sites": [["K", "6c", 0, 0, 0.2495], ["Co", "3a", 0, 0, 0], ["Br", "18h", 0.1632, 0.8368, 0.0809]], "relaxed_in": "r²SCAN+U+rVV10 (U = 2.3 eV on Co)", "starting_structure": "a calculated one from the Alexandria database"}, "ground_state": {"method": "r²SCAN+U+rVV10", "program": "dft", "energy_above_hull_meV_per_atom": 108, "magnetic_order": "ferromagnetic", "kind_of_order_is_decided_in_this_method": false}, "notes_on_the_results": {"notes": ["Among the atoms of Br, Vzz lies along 3 different directions.", "By Löwdin's projections, Br's p orbital along the axis of Vzz holds 1.59 electrons, and the two across it 1.92 each on average. These counts move charge from anions to cations, so they compare only between sites with like neighbours, and to about 0.03 electron. In our tests such counts followed large changes of a gradient, but not always those of about 10%.", "At K and Co, a coarser mesh of k-points may change the gradient by up to a quarter, or by 0.04 × 10²¹ V/m² where it is small.", "At K the asymmetry comes out as 0.00, and 39K's coupling and highest NQR line as 0.0097 and 0.0048 MHz. Only Vzz is given as a value, and it shows only that the gradient is near zero, since in a metal so small a one may be mostly the k-mesh's noise.", "The remaining notes are on the crystal's structure and ground state.", "The crystal's structure is within 0.1 Å of space group Fm-3m.", "The crystal's relaxation began in space group Fm-3m with 9 atoms in the primitive cell, and didn't keep that symmetry.", "The magnetic order is undecided, since the orders that were compared may have ended in different structures or states.", "The electrons with a U may settle in several states, and this is the lowest that a search found in this cell.", "The crystal comes out as a metal with its U, which suits insulators: a U favours moments, and an order of charges or orbitals that would open a gap can be missed."]}, "run_times": {"this_property": ["r²SCAN+U+rVV10 single point with electric field gradients, 2 runs (9 atoms, spin-polarised): 31 s (9×9×9 k-mesh) and 86 s (12×12×12 k-mesh) on 16 vCPUs (Intel Xeon).", "r²SCAN+U+rVV10 single point (9 atoms, 484 k-points, spin-polarised): 39 s on 16 vCPUs (Intel Xeon).", "Together these used 42 vCPU-minutes."]}}